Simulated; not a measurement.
{"formula": "Ce3Rh2", "space_group": "R-3", "property": "magnetic moments under pressure", "method": {"name": "r²SCAN, from cells of slightly less and more volume with the shape and atoms relaxed, at 0 K", "program": "dft", "known_error": "In our tests of r²SCAN on three strongly magnetic metals, the net moment's fall with pressure was within 12% of the measured one in two of them, but three times too small in YFe₂, and in 29 crystals whose d ln m/d ln V was 1 or more, another meta-GGA found no magnetic order in half, and typically differed by a factor of two in the rest."}, "notes": ["The remaining notes are on the crystal's structure and ground state.", "r²SCAN leaves the 4f electron of trivalent Ce at the Fermi level, which can make an insulator a metal. A partly filled 4f shell has several states in r²SCAN, and a calculation can end in one that is up to 0.1 eV per atom above the lowest.", "r²SCAN can give a metal moments that are too large, or that the real one lacks, and can choose the wrong order."], "caution": "Some of these results are doubtful; see the notes after them.", "values": {"log_moment_slope_with_log_volume": null, "hydrostatic_bulk_modulus_GPa": null}, "structure": {"cell": {"a": 8.729, "c": 16.853}, "sites": [["Ce", "3a", 0, 0, 0], ["Ce", "6c", 0, 0, 0.2057], ["Ce", "18f", 0.0208, 0.259, 0.5931], ["Rh", "18f", 0.0212, 0.6182, 0.5695]], "relaxed_in": "r²SCAN", "starting_structure": "a calculated one from the Materials Project"}, "ground_state": {"method": "r²SCAN", "program": "dft", "energy_above_hull_meV_per_atom": 15, "magnetic_order": "antiferromagnetic", "kind_of_order_is_decided_in_this_method": false}, "notes_on_the_results": {"notes": ["Under pressure the cell's shape doesn't follow smoothly, so the numbers that follow may be far off, and don't count as results. With 2% less and more volume (steps of 0.02 in ln V), and the shape and atoms relaxed, in the same magnetic order, the pressure changes by +1.20 and −1.06 GPa, which is a bulk modulus of 56.5 GPa. Each 1% of volume changes a by 0.45% and c by 0.11%. The integral of the spin density's size, which is 0.69 μB per atom, changes by −4.66% when squeezed and by +1.31% when stretched. Those make no single slope, as where the spin state changes. The squeezed side alone gives a d ln m/d ln V of 2.33 and the stretched side 0.66, and neither counts as a result.", "Its elastic constants didn't settle whether the structure is mechanically stable, and these results are for it with its symmetry kept.", "The remaining notes are on the crystal's structure and ground state.", "The magnetic order is undecided, since the lowest states are too close to rank with confidence."]}, "run_times": {"this_property": ["r²SCAN relaxation in a fixed cell, with its SCF unconverged, 7 runs (30 atoms, 196 k-points, spin-polarised): 6.7 to 15 min each on 16 vCPUs, summing to 68 min.", "r²SCAN relaxation in a fixed cell, 7 runs (30 atoms, 196 k-points, spin-polarised): from 62 min (1 step) to 3.6 h (6 steps) on 32 vCPUs, summing to 13 h.", "Together these used 433 vCPU-hours."]}}